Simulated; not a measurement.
{"formula": "Sr2CaMoO6", "space_group": "P2_1/c", "property": "point defect", "of": {"defect": "Ca on Sr's site"}, "method": {"name": "HSE06 supercell at one k-point, with the atoms held where r²SCAN left them after a search in PBEsol, and corrected for its size", "program": "VASP 6.6.1, with our DFT code for the band gap and the permittivities, and pydefect 0.10.1 for the correction", "known_error": "This sort of defect wasn't checked systematically, but donors' levels deeper than 0.1 eV were 0.3 eV from measured ones on average, and anion vacancies' 0.5 eV."}, "notes": ["Charges from +2 to −2 were calculated, in a supercell of 80 atoms whose images lie 11.5 Å apart. There, at one mean-value k-point, away from Γ, VASP relaxed 16 defect structures with PBEsol, and then, with r²SCAN, the best at each charge that the defect held. A relaxation stops, often at its first step in the second functional, once it is predicted to gain under 4 meV more in the first or 8 meV in the second, and that gain is counted. One that runs out of steps may have up to 50 meV left. The size correction (after Kumagai and Oba) uses a static permittivity of 21 to 25 by axis.", "An electron that might trap itself beside it wasn't sought. This Ca has no valence electron left to give once the defect's charge is 0, so at +2 the further holes are on the host's atoms. Only the nearest neighbours are listed, so longer bonds may be left out.", "In such a compound of Mo, HSE06's gap may be too wide as well as too narrow, and the levels' depths err with it.", "The remaining notes are on the crystal's structure and ground state.", "The gap in r²SCAN is typically 20 to 30% too narrow, by our tests."], "caution": "Some of these results are doubtful; see the notes after them.", "structure": {"cell": {"a": 5.749, "b": 5.871, "c": 9.979, "beta": 124.98}, "sites": [["Sr", "4e", 0.2583, 0.044, 0.7486], ["Ca", "2a", 0, 0, 0], ["Mo", "2d", 0.5, 0, 0.5], ["O", "4e", 0.191, 0.0268, 0.2733], ["O", "4e", 0.2714, 0.687, 0.04], ["O", "4e", 0.3644, 0.2322, 0.0475]], "relaxed_in": "r²SCAN", "starting_structure": "a measured one from the Crystallography Open Database"}, "values": {"host_band_gap_eV": 3.78, "stable_charges": null, "transition_levels": [{"charges": "+2/0", "above_valence_band_eV": null, "below_conduction_band_eV": null}]}, "ground_state": {"method": "r²SCAN", "program": "our DFT code", "energy_above_hull_meV_per_atom": 0, "magnetic_order": "none"}, "notes_on_the_results": {"notes": ["VASP then ran HSE06 on three of the defect's structures and on the perfect cell, with the atoms held. Those are the states that were stable in r²SCAN or might become so, and the hybrid hasn't tested any other charge. The valence-band top is the perfect cell's highest level, moved by r²SCAN's step from its k-point to the true top, and the gap of 3.8 eV is HSE06's by our DFT code.", "The study in r²SCAN has these doubts. A hole traps itself beside it by 0.99 eV, and in the perfect crystal by 0.89 eV, so the defect hardly binds it, and the energy and levels at a charge of +1 aren't counted. Whether a charge more positive than 0 is stable isn't known, since that turns on an energy that this method can't give. The hybrid ran only on its structures, so a level beside a charge of +1 isn't settled here either.", "As the Fermi level rises through the gap, the defect's charge seems to go from +2 to 0. (+2/0) isn't settled, and came out 0.97 eV above the valence-band top and 2.81 eV below the conduction-band bottom. It takes more than one electron at once (negative U), and there the charge +1 lies 0.16 eV higher. No negative state was found to be stable in the gap.", "Counting from the valence-band top, the study from r²SCAN's energies, in the same gap, has (+2/+1) unsettled at 0.63 eV; (+1/0) at 0.99 eV. That study's energy at a charge of +1 isn't plain r²SCAN's, whose self-interaction tends to spread a carrier. The trapped hole's energy is taken from its orbital, as calculated in the same structure without that carrier. Not all of that study's levels are settled.", "At a charge of 0, it has 8 O at 2.39 to 2.96 Å, where Sr had 8 O at 2.50 to 2.90 Å. At a charge of +2, it has 9 O at 2.38 to 3.07 Å, where Sr had 8 O at 2.50 to 2.90 Å, and lies 0.4 Å off the site, and 2 O atoms have moved 0.7 Å towards the defect's site, and two O have formed a bond of 1.51 Å.", "With self-interaction taken out, the study in r²SCAN traps a hole 0.99 eV from the valence-band top, at a charge of +1. Methods can differ by half an eV or more on such a carrier, even on one structure."]}, "run_times": {"this_property": ["Our DFT code, r²SCAN single point (20 atoms, 36 k-points): 19 s on 4 vCPUs (AMD EPYC).", "Our DFT code, HSE06 single point with band energies (20 atoms, 36 k-points, bands at 6 k-points): 3.0 min on 16 vCPUs (AMD EPYC).", "Our DFT code, r²SCAN single point with band energies (20 atoms, 64 k-points, bands at 4 k-points): 29 s on 4 vCPUs (AMD EPYC).", "Our DFT code, r²SCAN DFPT Γ-point phonons, permittivity and Born charges with their ground state (20 atoms, 60 k-points, further k-points of its own for the field's response): 63 s on 16 vCPUs (AMD EPYC).", "pydefect, finite-size charge corrections, 25 runs: 2 to 5 s each on 4 vCPUs, summing to 57 s.", "Its runs, timed or not, include those on the perfect crystal, and the semilocal search for the defect's structures."]}}